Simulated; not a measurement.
{"formula": "YOF", "space_group": "Fddd", "property": "effective masses", "method": {"name": "r²SCAN without spin–orbit coupling or phonons, as the bare bands' conductivity masses, averaged over each edge's carriers at 300 K", "program": "The DFT code and BoltzTraP2 26.3.1", "known_error": "In our tests against HSE06 with spin–orbit coupling, r²SCAN's mean masses were 8% off for the electrons of 12 semiconductors and 13% off for the holes of nine, which were mostly too light."}, "notes": ["A carrier's mass is the harmonic mean over directions.", "The distance to the next band is the least at one k-point, among the states within 0.1 eV of the edge.", "Coordinates of k are in the reciprocal axes of the conventional cell.", "The remaining notes are on the crystal's structure and ground state.", "The gap in r²SCAN is typically 20 to 30% too narrow, by our tests."], "structure": {"origin_choice": 2, "cell": {"a": 7.367, "b": 8.742, "c": 10.716}, "sites": [["Y", "16f", 0.125, 0.4248, 0.125], ["O", "16g", 0.125, 0.125, 0.4919], ["F", "16c", 0, 0, 0]], "relaxed_in": "r²SCAN", "starting_structure": "a calculated one from the Open Quantum Materials Database"}, "values": {"electron_mass_mₑ": 0.58, "electron_masses_by_direction_mₑ": {"along a": 0.55, "along c": 0.6, "along b": 0.61}, "electron_density_of_states_mass_mₑ": 0.57, "effective_density_of_conduction_states_at_300_K_per_cm3": 1.1e+19, "conduction_bottom_at": "Γ", "distance_to_the_next_conduction_band_eV": 0.75, "hole_mass_mₑ": 2.2, "hole_masses_by_direction_mₑ": {"along a": 1.5, "along c": 1.9, "along b": 5.7}, "hole_density_of_states_mass_mₑ": 4.5, "effective_density_of_valence_states_at_300_K_per_cm3": 2.4e+20, "valence_top_at": "near k = (0.52, 0, 0)", "distance_to_the_next_valence_band_eV": 0.0}, "ground_state": {"method": "r²SCAN", "program": "dft", "energy_above_hull_meV_per_atom": 64, "magnetic_order": "none"}, "notes_on_the_results": {"notes": ["The remaining notes are on the crystal's structure and ground state.", "The crystal lies 64 meV per atom above another structure of this formula, a measured one (COD 2106385) in space group R-3m."]}, "run_times": {"this_property": ["r²SCAN single point with band energies, 2 runs (12 atoms, 4×4×4 k-mesh): 5 s (bands at 1 k-point) and 10 s (bands at 64 k-points) on 4 vCPUs (AMD EPYC).", "r²SCAN single point with band energies, 4 runs (12 atoms, 4×4×4 k-mesh): from 7 s (bands at 249 k-points) to 10 s (bands at 320 k-points) on 16 vCPUs (AMD EPYC), summing to 33 s.", "BoltzTraP2, band interpolation and Boltzmann transport (12 atoms, 5 bands, 557 irreducible k-points): 6 s on 4 vCPUs (Intel Xeon).", "Together these used 10 vCPU-minutes."]}}